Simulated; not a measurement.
{"formula": "SrCaZnSn", "space_group": "F-43m", "property": "band gap", "method": {"name": "HSE06, without phonons or spin–orbit coupling, but for the values that name the coupling", "program": "dft", "known_error": "In our tests on 27 semiconductors to which it gave under 1 eV, HSE06 missed the measured gap by 0.2 eV on average."}, "notes": ["HSE06's band edges were sought on its k-mesh, at points where the ground state's bands lie at or near their edges, and where its own levels pointed to a narrower gap. So a place that symmetry doesn't fix is usually taken from those bands, and is only rough.", "The change that spin–orbit coupling makes to the gap is from HSE06 made self-consistent with it.", "Coordinates of k are in the reciprocal axes of the conventional cell."], "caution": "Some of these results are doubtful; see the notes after them.", "structure": {"cell": {"a": 7.749}, "sites": [["Sr", "4a", 0, 0, 0], ["Ca", "4b", 0.5, 0.5, 0.5], ["Zn", "4c", 0.25, 0.25, 0.25], ["Sn", "4d", 0.75, 0.75, 0.75]], "relaxed_in": "r²SCAN", "starting_structure": "a calculated one from the Alexandria database"}, "values": {"band_gap_eV": 0.2, "gap_type": "indirect", "valence_top_at": "near k = (0.36, 0.36, 0.36)", "conduction_bottom_at": "near k = (0.47, 0.47, 0.03)", "least_direct_gap_eV": 0.35, "least_direct_gap_at": "L", "band_gap_with_spin_orbit_eV": 0.19, "least_direct_gap_with_spin_orbit_eV": 0.3}, "ground_state": {"method": "r²SCAN", "program": "dft", "energy_above_hull_meV_per_atom": 119, "band_gap_eV": 0.0, "band_gap_with_spin_orbit_eV": 0.0, "magnetic_order": "none"}, "notes_on_the_results": {"notes": ["At their nearest, the two edges' k-points lie 0.30 Å⁻¹ apart.", "In so narrow a gap the coupling may have inverted the bands, which this calculation doesn't check.", "The remaining notes are on the crystal's structure and ground state.", "The ground state's bands, in r²SCAN, touch or overlap only slightly, and that functional can close a real gap."]}, "run_times": {"this_property": ["HSE06 single point with band energies, 6 runs (4 atoms, 5×5×5 k-mesh): from 13 s (bands at 3 k-points) to 24 s (bands at 7 k-points) on 16 vCPUs (AMD EPYC), summing to 97 s.", "HSE06+SOC single point with band energies, 6 runs (4 atoms, 5×5×5 k-mesh): from 89 s to 1.8 min (both of those: bands at 7 k-points) on 16 vCPUs (AMD EPYC), summing to 9.7 min.", "Together these used 3.0 vCPU-hours."]}}